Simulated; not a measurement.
{"material": "amorphous Al₆₅P₂₂K₈Ca₅ oxide", "family": "silicate glasses and oxynitrides", "design": {"base": "Al", "second": "P", "second_percent": 22, "third": "K", "third_percent": 8, "fourth": "Ca", "fourth_percent": 5, "nitrogen": 0}, "nominal_atomic_percent": {"Al": 24.86, "Ca": 1.91, "K": 3.06, "O": 61.76, "P": 8.41}, "method": "One cell of this glass, which learned potentials quenched from the melt and DFT then relaxed. One cell's values scatter about the glass's. Springs kept the hot anions from pairing. So fast a quench leaves more disorder than a real glass has, and the composition may really crystallise or unmix. VASP then calculated the cells in r²SCAN+rVV10 at one k-point, without spin. A cell counts as relaxed if no force is over 0.15 eV/Å. A learned potential proposes how the ions follow a strain or a field, and directions in which it slides are pinned. That can leave one cell's modulus a fifth too high. The moduli are Voigt's averages, an upper bound. Neighbours are counted within 1.32 times the cation's usual distance to its three nearest anions, and their means are over the cations. The mean bond length averages each kind of bond's median. The formation energy is from the elements' crystals and molecules, whose runs had their own cutoff and k-meshes, with no correction. The electrons' responses are plain r²SCAN's. The spectrum is of independent electrons on a finer mesh, with the empty bands raised by HSE06's shift. Tauc's line is fitted where α is 30,000 to 200,000 per cm, and no gap is given where it ends well below the cells' lowest transitions. The index is at 633 nm, from ε∞ in a finite field, with that spectrum's dispersion.", "check_against_measurements": {"summary": "Against measurements on dense films and bulk glasses of oxides and oxynitrides, this method's mean error, and its root-mean-square error in a change, were: density 1% low and 5% (45 cases); Young's modulus 18% low and 21% (29 cases); index 1% high and 3% (34 cases); dielectric constant κ 3% low and 37% (76 cases); Tauc gap 13% low and 23% (31 cases, and 1 with no value). Over amorphous materials of all sorts, they were 1% high and 2% for 50 bond lengths, and 1% high and 13% for 53 coordination numbers. No formation energy or thermal conductivity was compared.", "properties": {"density": {"bar": "met", "least_change_taken_as_resolved": "12%"}, "Young's modulus": {"bar": "missed, with an error in a change of 21% (23% among films), against a bar of 11% and 64% for predicting no change", "least_change_taken_as_resolved": "26%"}, "refractive index": {"bar": "missed, with an error in a change of 4.1% among films, against a bar of 3.5% and 19% for predicting no change", "least_change_taken_as_resolved": "7%"}, "dielectric constant κ": {"bar": "missed, with an error in a change of 37% (45% among films), against a bar of 15% and 90% for predicting no change", "least_change_taken_as_resolved": "57%"}, "Tauc gap": {"bar": "missed, with an error in a change of 23%, against a bar of 9% and 39% for predicting no change", "least_change_taken_as_resolved": "26%"}, "mean bond length": {"bar": "missed, with an error in a change of 2.7% among films, against a bar of 2% and 22% for predicting no change", "least_change_taken_as_resolved": "4%"}, "mean coordination number": {"bar": "missed, with an error in a change of 13% (15% among films), against a bar of 10% and 69% for predicting no change", "least_change_taken_as_resolved": "17%"}}}, "atoms_in_the_cell": {"Al": 25, "Ca": 2, "K": 3, "O": 61, "P": 8}, "density_g_per_cm3": 2.92, "youngs_modulus_gpa": 85.444, "mean_coordination": 4.974, "mean_bond_length_angstrom": 1.993, "formation_energy_ev_per_atom": -3.015, "static_dielectric_constant": 7.899, "refractive_index": 1.609, "tauc_gap_ev": 6.112, "bulk_modulus_gpa": 68.832, "shear_modulus_gpa": 33.038, "electronic_dielectric_constant": 2.555, "hse06_gap_between_levels_at_gamma_ev": 5.338, "failures": [], "structure_from_the_learned_potential": {"cubic_cell_side_angstrom": 10.591, "positions_angstrom": {"Al": [[2.032, 4.953, 7.387], [3.996, 0.278, 1.736], [10.229, 3.908, 0.738], [5.446, 0.972, 7.483], [2.402, 4.212, 10.517], [1.347, 1.298, 0.158], [2.293, 0.454, 3.852], [2.775, 2.348, 8.173], [6.239, 8.634, 6.214], [4.42, 8.373, 3.76], [3.759, 2.933, 1.86], [4.105, 6.3, 5.266], [10.216, 6.048, 9.789], [7.295, 5.91, 5.086], [5.046, 3.955, 6.407], [8.629, 1.944, 1.72], [3.794, 10.286, 9.55], [9.227, 8.191, 5.274], [4.868, 5.666, 1.956], [2.019, 10.405, 6.854], [8.683, 7.767, 1.654], [8.026, 5.099, 1.667], [10.384, 8.886, 10.135], [6.168, 1.485, 10.511], [9.633, 4.545, 7.175]], "Ca": [[9.855, 4.357, 4.124], [9.53, 1.185, 9.19]], "K": [[1.924, 7.462, 1.724], [5.781, 6.08, 9.409], [7.88, 1.122, 5.275]], "O": [[3.389, 8.587, 9.181], [3.467, 9.609, 2.957], [1.127, 5.52, 3.458], [1.022, 7.708, 9.449], [0.88, 5.377, 5.924], [1.619, 8.802, 7.366], [9.094, 3.678, 2.148], [0.501, 0.833, 6.746], [8.858, 6.784, 8.711], [1.061, 1.968, 4.536], [7.508, 7.727, 5.169], [0.323, 10.431, 10.46], [2.207, 2.744, 0.909], [4.759, 8.038, 5.483], [4.936, 3.85, 3.012], [9.516, 9.803, 4.636], [5.363, 0.503, 9.223], [9.309, 9.274, 2.242], [5.989, 10.323, 6.395], [2.442, 7.107, 5.001], [9.0, 5.025, 0.108], [9.328, 8.522, 6.96], [5.703, 5.591, 5.664], [7.788, 1.137, 0.43], [2.854, 0.207, 0.351], [5.972, 8.642, 2.879], [3.505, 4.882, 6.237], [3.116, 0.477, 8.074], [8.668, 3.544, 8.371], [6.414, 4.25, 7.582], [2.774, 10.525, 5.379], [5.868, 2.919, 5.108], [4.449, 2.455, 7.304], [8.716, 5.356, 5.929], [0.895, 5.066, 0.255], [0.866, 10.256, 3.049], [7.182, 8.161, 0.765], [3.297, 1.518, 2.893], [6.396, 5.259, 1.274], [7.121, 1.789, 7.695], [2.882, 4.076, 8.831], [10.579, 7.34, 4.651], [0.28, 5.117, 8.287], [10.223, 2.175, 0.59], [7.231, 4.584, 3.802], [5.208, 9.776, 0.8], [7.002, 2.291, 2.932], [2.664, 6.581, 7.958], [9.935, 7.479, 0.469], [9.342, 1.03, 3.036], [10.002, 3.023, 6.103], [4.315, 6.551, 3.431], [3.665, 4.699, 1.07], [4.904, 1.78, 1.074], [1.308, 1.982, 9.143], [1.794, 2.98, 6.754], [6.545, 3.084, 9.747], [8.892, 9.251, 9.187], [4.796, 7.344, 1.034], [6.972, 8.156, 7.823], [8.62, 6.405, 2.694]], "P": [[1.16, 6.34, 4.737], [2.211, 7.92, 8.451], [0.714, 2.173, 5.994], [6.25, 3.366, 3.693], [9.949, 10.238, 3.225], [5.802, 8.463, 1.357], [8.473, 8.151, 8.17], [7.165, 3.189, 8.361]]}}, "structure_relaxed_by_dft": {"cubic_cell_side_angstrom": 10.602, "positions_angstrom": {"Al": [[2.024, 4.96, 7.395], [4.019, 0.258, 1.677], [10.263, 3.938, 0.813], [5.489, 0.995, 7.475], [2.413, 4.2, 10.52], [1.345, 1.308, 0.157], [2.414, 0.226, 3.757], [2.794, 2.363, 8.168], [6.262, 8.638, 6.203], [4.471, 8.321, 3.725], [3.757, 2.906, 1.871], [4.125, 6.279, 5.245], [10.222, 6.059, 9.845], [7.337, 5.915, 5.001], [5.054, 3.956, 6.375], [8.643, 1.96, 1.722], [3.787, 10.299, 9.516], [9.243, 8.17, 5.254], [4.894, 5.641, 1.933], [1.99, 10.441, 6.849], [8.693, 7.784, 1.652], [8.037, 5.094, 1.797], [10.392, 8.915, 10.132], [6.164, 1.504, 10.505], [9.551, 4.639, 7.278]], "Ca": [[10.001, 4.14, 4.243], [9.57, 1.283, 9.178]], "K": [[1.928, 7.349, 1.686], [5.803, 6.11, 9.416], [7.96, 1.158, 5.325]], "O": [[3.402, 8.601, 9.148], [3.491, 9.554, 2.924], [1.08, 5.498, 3.466], [1.028, 7.754, 9.443], [0.896, 5.385, 5.928], [1.638, 8.821, 7.34], [9.139, 3.675, 2.222], [0.484, 0.855, 6.771], [8.832, 6.744, 8.743], [0.775, 2.211, 4.604], [7.512, 7.74, 5.158], [0.304, 10.472, 10.448], [2.216, 2.738, 0.916], [4.781, 8.036, 5.456], [4.945, 3.805, 3.005], [9.52, 9.8, 4.638], [5.354, 0.523, 9.212], [9.337, 9.284, 2.238], [6.035, 10.337, 6.411], [2.471, 7.069, 4.948], [9.035, 5.073, 0.23], [9.359, 8.418, 6.955], [5.733, 5.565, 5.574], [7.8, 1.211, 0.388], [2.854, 0.196, 0.319], [5.996, 8.652, 2.846], [3.524, 4.894, 6.248], [3.082, 0.492, 8.072], [8.57, 3.688, 8.502], [6.361, 4.29, 7.585], [2.738, 0.012, 5.374], [5.907, 2.905, 5.097], [4.458, 2.449, 7.279], [8.724, 5.354, 5.907], [0.919, 5.072, 0.265], [0.86, 10.28, 3.072], [7.204, 8.177, 0.735], [3.28, 1.451, 2.871], [6.43, 5.241, 1.283], [7.135, 1.854, 7.728], [2.896, 4.088, 8.835], [0.044, 7.384, 4.658], [0.267, 5.158, 8.324], [10.243, 2.205, 0.606], [7.251, 4.552, 3.745], [5.216, 9.763, 0.765], [7.014, 2.255, 2.914], [2.645, 6.594, 7.954], [9.957, 7.505, 0.471], [9.34, 1.016, 3.024], [9.943, 3.047, 6.413], [4.355, 6.527, 3.403], [3.678, 4.684, 1.068], [4.908, 1.762, 1.073], [1.329, 2.019, 9.16], [1.797, 3.001, 6.778], [6.414, 3.117, 9.746], [8.908, 9.227, 9.158], [4.828, 7.333, 1.017], [6.99, 8.142, 7.807], [8.553, 6.482, 2.769]], "P": [[1.161, 6.334, 4.733], [2.208, 7.938, 8.436], [0.634, 2.244, 6.097], [6.268, 3.333, 3.673], [9.951, 10.247, 3.233], [5.824, 8.459, 1.326], [8.488, 8.112, 8.165], [7.103, 3.255, 8.4]]}}, "run_times": ["melt and quench on the learned potential PET-MAD-S 1.6 (with VASP's single points, to correct its pressure), 6 runs (99 to 100 atoms): 3,510 to 6,638 s each on 4 vCPUs (AMD EPYC, Intel Xeon).", "r²SCAN+rVV10 relaxation in VASP, 6 runs (99 to 100 atoms): 207 to 819 s each on 16 vCPUs (AMD EPYC, Intel Xeon).", "r²SCAN response to a field in VASP, 4 runs (99 to 100 atoms): 477 to 1,092 s each on 16 vCPUs (AMD EPYC, Intel Xeon).", "r²SCAN+rVV10 force constants in VASP, 4 runs (99 to 100 atoms): 457 to 637 s each on 16 vCPUs (AMD EPYC, Intel Xeon).", "r²SCAN+rVV10 elastic constants in VASP, 6 runs (99 to 100 atoms): 624 to 2,132 s each on 16 vCPUs (AMD EPYC, Intel Xeon).", "HSE06 levels in VASP, 4 runs (99 to 100 atoms): 132 to 198 s each on 16 vCPUs (AMD EPYC, Intel Xeon).", "r²SCAN optical spectrum in VASP, 4 runs (99 to 100 atoms): 361 to 619 s each on 16 vCPUs (AMD EPYC, Intel Xeon)."]}